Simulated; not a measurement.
{"formula": "CeScO3", "space_group": "Pnma", "property": "band gap", "method": {"name": "HSE06, without phonons or spin–orbit coupling", "program": "dft", "known_error": "We have no test on such magnets, and in our tests on 44 magnetic insulators of 3d metals HSE06 missed the measured gap by 0.7 eV on average."}, "notes": ["Coordinates of k are in the reciprocal axes of the conventional cell.", "The remaining notes are on the crystal's structure and ground state.", "r²SCAN+U can choose the wrong magnetic order, or give one to a crystal that really has none."], "caution": "The crystal's structure or ground state is in some doubt; see the notes after the results.", "values": {"band_gap_eV": 3.61, "gap_type": "indirect, but nearly direct", "valence_top_at": "zone-boundary point k = (0.5, 0, 0)", "conduction_bottom_at": "Γ", "least_direct_gap_eV": 3.63, "least_direct_gap_at": "Γ", "sizes_of_the_largest_moments_within_atomic_spheres_μB": {"Ce": 0.94}}, "measured": ["Measured: band gap 2.91 eV."], "structure": {"cell": {"a": 5.808, "b": 8.049, "c": 5.626}, "sites": [["Ce", "4c", 0.0527, 0.25, 0.4877], ["Sc", "4a", 0, 0, 0], ["O", "4c", 0.4623, 0.25, 0.6045], ["O", "8d", 0.201, 0.5546, 0.6999]], "relaxed_in": "r²SCAN+U (U = 1 eV on Ce)", "starting_structure": "a calculated one from the Materials Project"}, "ground_state": {"method": "r²SCAN+U", "program": "dft", "energy_above_hull_meV_per_atom": 0, "band_gap_eV": 1.87, "magnetic_order": "antiferromagnetic", "kind_of_order_is_decided_in_this_method": false}, "notes_on_the_results": {"notes": ["The remaining notes are on the crystal's structure and ground state.", "Learned potentials relaxed some other structures of this formula and put them higher, and DFT didn't calculate them, so one may still be lower.", "The magnetic order is undecided, since the lowest states are too close to rank with confidence.", "The gap depends on the order: in r²SCAN+U and on the same k-points, another state, with a net moment of 0.5 μB per formula unit, has a gap that is 0.16 eV narrower."]}, "run_times": {"this_property": ["HSE06 single point with band energies (20 atoms, 36 k-points, bands at 7 k-points, spin-polarised): 8.7 min on 16 vCPUs (AMD EPYC)."]}}